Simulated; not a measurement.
{"formula": "Na2Y2ZrSe6", "space_group": "C2/m", "property": "band gap", "method": {"name": "HSE06, without phonons or spin–orbit coupling, but for the values that name the coupling", "program": "dft", "known_error": "In our tests on 150 semiconductors to which it gave 1 to 4 eV, HSE06 missed the measured gap by 0.3 eV on average, and was up to about 1 eV too narrow in ionic ones."}, "notes": ["HSE06's band edges were sought on its k-mesh, at points where the ground state's bands lie at or near their edges, and where its own levels pointed to a narrower gap. So a place that symmetry doesn't fix is usually taken from those bands, and is only rough.", "The change that spin–orbit coupling makes to the gap is from HSE06 made self-consistent with it.", "In our tests on 16 gaps under 4 eV, HSE06 with the coupling was 0.2 eV narrower than measured on average, and it can be 1 eV narrower in an ionic crystal.", "Coordinates of k are in the reciprocal axes of the conventional cell."], "structure": {"cell": {"a": 6.994, "b": 12.012, "c": 7.269, "beta": 108.92}, "sites": [["Na", "4g", 0, 0.1704, 0], ["Y", "4h", 0, 0.3336, 0.5], ["Zr", "2c", 0, 0, 0.5], ["Se", "4i", 0.2401, 0, 0.2726], ["Se", "8j", 0.2372, 0.1591, 0.729]], "relaxed_in": "r²SCAN+rVV10", "starting_structure": "a calculated one from the Alexandria database"}, "values": {"band_gap_eV": 2.1, "gap_type": "indirect", "valence_top_at": "Γ", "conduction_bottom_at": "zone-boundary point k = (0, 1, 0)", "least_direct_gap_eV": 2.61, "least_direct_gap_at": "near k = (0, 0.86, 0)", "band_gap_with_spin_orbit_eV": 1.95, "least_direct_gap_with_spin_orbit_eV": 2.59}, "ground_state": {"method": "r²SCAN+rVV10", "program": "dft", "energy_above_hull_meV_per_atom": 24, "band_gap_eV": 1.65, "magnetic_order": "none"}, "run_times": {"this_property": ["HSE06 single point with band energies, 2 runs (11 atoms): 12 s (18 k-points, bands at 7 k-points) and 24 s (36 k-points, bands at 6 k-points) on 16 vCPUs (Intel Xeon).", "r²SCAN+SOC single point with band energies (11 atoms, 3×3×3 k-mesh, with a search for the band edges over many further k-points): 13 s on 16 vCPUs (Intel Xeon).", "HSE06+SOC single point with band energies (11 atoms, 18 k-points, bands at 2 k-points): 94 s on 32 vCPUs (Intel Xeon).", "r²SCAN single point, 2 runs (11 atoms): 9 s (32 k-points) and 25 s (135 k-points) on 4 vCPUs (Intel Xeon).", "r²SCAN single point with band energies (11 atoms, 32 k-points, bands at 84 k-points): 12 s on 16 vCPUs (Intel Xeon).", "r²SCAN single point with band energies, 2 runs (11 atoms, 32 k-points): 11 s (bands at 15 k-points) and 14 s (bands at 35 k-points) on 4 vCPUs (Intel Xeon).", "Together these used 70 vCPU-minutes."]}}